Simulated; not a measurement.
{"formula": "K3HgMn2Cl9", "space_group": "P-3m1", "property": "magnetocrystalline anisotropy and orbital moments", "method": {"name": "r²SCAN with spin–orbit coupling, in the projected form, by second variation", "program": "dft", "known_error": "On insulators with first-row d³ or high-spin d⁵ ions in our tests, it missed the measured anisotropy by up to 0.35 meV per magnetic atom. On eight of those in the DFT code, second variation missed by up to 0.13 meV, which was half of that crystal's measured value, and gave the wrong sign for one with a tiny anisotropy. r²SCAN has no unique form for spins that can tilt. On 60 random magnets with small cells, in the DFT code but with older PAW data and coarser k-meshes, the spin–orbit part in its multicollinear form, which we trust less, differed from the projected form's by a median of 21%, and had the other sign for 6. In the projected form, second variation came within 10% of self-consistent runs for 56 of the 58 of those that had both."}, "notes": ["In the calculated order, spins are opposed in all of the Mn–Mn pairs at 4.99 Å and in none at 7.17 Å. The real crystal's pattern can be another.", "Spin–orbit coupling is added to the collinear state by second variation. In r²SCAN the spin moments within atomic spheres are Mn ±4.36 μB. This calculation leaves out the U, so its moments and gap differ from the ground state's. Without spin–orbit coupling, and on a rough k-mesh, the gap is about 1.8 eV.", "The anisotropy is for 0 K, and includes the dipolar energy. We haven't tested the orbital moments against measurements.", "The remaining notes are on the crystal's structure and ground state.", "In our tests on five chlorides and bromides, the gap in r²SCAN with a U was up to 1.5 eV too narrow.", "r²SCAN+U+rVV10 can choose the wrong magnetic order, or give one to a crystal that really has none."], "caution": "Some of these results are doubtful; see the notes after them.", "structure": {"cell": {"a": 7.169, "c": 8.8}, "sites": [["K", "1a", 0, 0, 0], ["K", "2d", "1/3", "2/3", 0.3363], ["Hg", "1b", 0, 0, 0.5], ["Mn", "2d", "1/3", "2/3", 0.8412], ["Cl", "3e", 0.5, 0, 0], ["Cl", "6i", 0.1711, 0.8289, 0.6744]], "relaxed_in": "r²SCAN+U+rVV10 (U = 1.7 eV on Mn)", "starting_structure": "a calculated one from the Alexandria database"}, "values": {"anisotropy_constant_MJ_per_m3": -0.0097, "anisotropy_energy_meV_per_magnetic_atom": -0.012, "easy_plane_at_right_angles_to": "c", "direction_is_clear_of_the_known_error": false, "orbital_moments_μB": {"spins along c": {"Mn": 0.004}, "spins along a": {"Mn": 0.004}}}, "ground_state": {"method": "r²SCAN+U+rVV10", "program": "dft", "energy_above_hull_meV_per_atom": 50, "magnetic_order": "antiferromagnetic"}, "notes_on_the_results": {"notes": ["The spins come out lying in the plane at right angles to c. Along c they cost 0.0119 meV per magnetic atom more, so K = −0.0097 MJ/m³, to within about 0.0001 from the k-points and their smearing. K is less than semilocal functionals usually miss by in an insulator, so which direction is easier isn't settled.", "In meV per magnetic atom, the energy along a less that along c is made of −0.0020 from spin–orbit coupling in second variation and −0.0099 from the dipolar fields between the atoms (without a sample's shape). Half the change in each element's spin–orbit energy is K +0.0000, Hg −0.0020, Mn −0.0007, Cl +0.0003. That splits what two elements cause together equally between them, and would add up to the first part if second order were exact.", "Orbital moments are means over a site's atoms, projected on orthogonalised (Löwdin) atomic orbitals, in second variation, and positive where parallel to the atom's spin.", "The dipolar part is summed over the spin density of the run without spin–orbit coupling. It leaves out each atom's field on itself, taking an atom to be all the points that lie nearest to it. With touching spheres as the atoms, it would be −0.0097 meV per magnetic atom, in place of −0.0099.", "In its projected form, r²SCAN sees the spin density only along the direction that is being tested, so a tilt of the spins away from that direction has no exchange field.", "The finest k-mesh has 288 points, with a smearing of 0.05 eV. The directions are compared by their free energies at that smearing. The PAW data and the cutoff, of 528 eV, are the defaults of the DFT code."]}, "run_times": {"this_property": ["r²SCAN single point (15 atoms, 36 k-points, spin-polarised): 57 s on 4 vCPUs (Intel Xeon).", "NumPy and SciPy, dipolar sum over the spin density: 32 s on 4 vCPUs (Intel Xeon).", "r²SCAN single point with force-theorem magnetic anisotropy, continued from the converged state, 2 runs (15 atoms, 36 k-points, spin-polarised): 2.2 min and 4.8 min (288-point k-mesh for the non-self-consistent bands) on 4 vCPUs (Intel Xeon).", "Together these used 34 vCPU-minutes."]}}